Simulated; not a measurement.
{"formula": "Hf2ON2", "space_group": "P1", "property": "electric field gradients and quadrupole couplings", "method": {"name": "r²SCAN", "program": "dft", "known_error": "In our tests on 74 crystals, 83 quadrupole couplings of various elements lay typically 10% from the measured ones, and within 25% four times in five, though small ones can be far off."}, "notes": ["The gradients are for atoms at rest. Vzz is the tensor's principal value of largest size. A coupling is the size of eQVzz/h, for the isotope's tabulated quadrupole moment Q (Stone, IAEA, INDC(NDS)-0833, 2021). A site's number counts its element's sites in the structure's order.", "Spin–orbit coupling is left out, which can move the gradients at and beside Hf. In our tests it moved some heavy elements' by next to nothing, and Bi's in Bi₂Se₃ by over half.", "The remaining notes are on the crystal's structure and ground state.", "The gap in r²SCAN is typically 20 to 30% too narrow, by our tests."], "caution": "Some of these results are doubtful; see the notes after them.", "values": {"sites": {"Hf1": {"Vzz_1e21_V_per_m2": -13.7, "asymmetry": 0.56, "isotope": "177Hf", "quadrupole_coupling_size_MHz": 1115, "highest_NQR_line_MHz": 231}, "Hf2": {"Vzz_1e21_V_per_m2": -24.8, "asymmetry": 0.91, "isotope": "177Hf", "quadrupole_coupling_size_MHz": 2023, "highest_NQR_line_MHz": 395}, "Hf3": {"Vzz_1e21_V_per_m2": -26.6, "asymmetry": 0.9, "isotope": "177Hf", "quadrupole_coupling_size_MHz": 2167, "highest_NQR_line_MHz": 424}, "Hf4": {"Vzz_1e21_V_per_m2": -20.3, "asymmetry": 0.14, "isotope": "177Hf", "quadrupole_coupling_size_MHz": 1654, "highest_NQR_line_MHz": 354}, "Hf5": {"Vzz_1e21_V_per_m2": 32.2, "asymmetry": 0.46, "isotope": "177Hf", "quadrupole_coupling_size_MHz": 2622, "highest_NQR_line_MHz": 549}, "Hf6": {"Vzz_1e21_V_per_m2": 36.7, "asymmetry": 0.37, "isotope": "177Hf", "quadrupole_coupling_size_MHz": 2995, "highest_NQR_line_MHz": 633}, "Hf7": {"Vzz_1e21_V_per_m2": 15.7, "asymmetry": 0.96, "isotope": "177Hf", "quadrupole_coupling_size_MHz": 1281, "highest_NQR_line_MHz": 247}, "Hf8": {"Vzz_1e21_V_per_m2": -32.3, "asymmetry": 0.7, "isotope": "177Hf", "quadrupole_coupling_size_MHz": 2628, "highest_NQR_line_MHz": 534}, "Hf9": {"Vzz_1e21_V_per_m2": 20.7, "asymmetry": 0.7, "isotope": "177Hf", "quadrupole_coupling_size_MHz": 1687, "highest_NQR_line_MHz": 343}, "Hf10": {"Vzz_1e21_V_per_m2": -13.8, "asymmetry": 0.49, "isotope": "177Hf", "quadrupole_coupling_size_MHz": 1127, "highest_NQR_line_MHz": 236}, "Hf11": {"Vzz_1e21_V_per_m2": -18.6, "asymmetry": 0.26, "isotope": "177Hf", "quadrupole_coupling_size_MHz": 1517, "highest_NQR_line_MHz": 323}, "Hf12": {"Vzz_1e21_V_per_m2": -20.3, "asymmetry": 0.79, "isotope": "177Hf", "quadrupole_coupling_size_MHz": 1654, "highest_NQR_line_MHz": 331}, "Hf13": {"Vzz_1e21_V_per_m2": 33.7, "asymmetry": 0.65, "isotope": "177Hf", "quadrupole_coupling_size_MHz": 2747, "highest_NQR_line_MHz": 563}, "Hf14": {"Vzz_1e21_V_per_m2": 29.2, "asymmetry": 0.28, "isotope": "177Hf", "quadrupole_coupling_size_MHz": 2380, "highest_NQR_line_MHz": 506}, "Hf15": {"Vzz_1e21_V_per_m2": -11.0, "asymmetry": 0.29, "isotope": "177Hf", "quadrupole_coupling_size_MHz": 898, "highest_NQR_line_MHz": 191}, "Hf16": {"Vzz_1e21_V_per_m2": 33.1, "asymmetry": 0.72, "isotope": "177Hf", "quadrupole_coupling_size_MHz": 2694, "highest_NQR_line_MHz": 546}, "O1": {"Vzz_1e21_V_per_m2": -1.53, "asymmetry": 0.96, "isotope": "17O", "quadrupole_coupling_size_MHz": 0.948, "highest_NQR_line_MHz": 0.252}, "O2": {"Vzz_1e21_V_per_m2": 1.88, "asymmetry": 0.75, "isotope": "17O", "quadrupole_coupling_size_MHz": 1.16, "highest_NQR_line_MHz": 0.32}, "O3": {"Vzz_1e21_V_per_m2": 2.05, "asymmetry": 0.81, "isotope": "17O", "quadrupole_coupling_size_MHz": 1.27, "highest_NQR_line_MHz": 0.345}, "O4": {"Vzz_1e21_V_per_m2": 1.92, "asymmetry": 0.72, "isotope": "17O", "quadrupole_coupling_size_MHz": 1.19, "highest_NQR_line_MHz": 0.33}, "O5": {"Vzz_1e21_V_per_m2": -1.85, "asymmetry": 0.75, "isotope": "17O", "quadrupole_coupling_size_MHz": 1.15, "highest_NQR_line_MHz": 0.317}, "O6": {"Vzz_1e21_V_per_m2": 2.17, "asymmetry": 0.81, "isotope": "17O", "quadrupole_coupling_size_MHz": 1.34, "highest_NQR_line_MHz": 0.366}, "O7": {"Vzz_1e21_V_per_m2": -2.16, "asymmetry": 0.89, "isotope": "17O", "quadrupole_coupling_size_MHz": 1.34, "highest_NQR_line_MHz": 0.36}, "O8": {"Vzz_1e21_V_per_m2": 2.28, "asymmetry": 0.67, "isotope": "17O", "quadrupole_coupling_size_MHz": 1.41, "highest_NQR_line_MHz": 0.395}, "N1": {"Vzz_1e21_V_per_m2": 1.71, "asymmetry": 0.51, "Vzz_axis": "at 85° to its shortest bond (to Hf)", "isotope": "14N", "quadrupole_coupling_size_MHz": 0.843, "highest_NQR_line_MHz": 0.74}, "N2": {"Vzz_1e21_V_per_m2": 1.99, "asymmetry": 0.47, "Vzz_axis": "at 87° to its shortest bond (to Hf)", "isotope": "14N", "quadrupole_coupling_size_MHz": 0.983, "highest_NQR_line_MHz": 0.853}, "N3": {"Vzz_1e21_V_per_m2": -1.21, "asymmetry": 0.73, "Vzz_axis": "at 18° to its shortest bond (to Hf)", "isotope": "14N", "quadrupole_coupling_size_MHz": 0.598, "highest_NQR_line_MHz": 0.557}, "N4": {"Vzz_1e21_V_per_m2": 1.4, "asymmetry": 0.55, "Vzz_axis": "at 57° to its shortest bond (to Hf)", "isotope": "14N", "quadrupole_coupling_size_MHz": 0.691, "highest_NQR_line_MHz": 0.614}, "N5": {"Vzz_1e21_V_per_m2": 1.56, "asymmetry": 0.15, "Vzz_axis": "at 72° to its shortest bond (to Hf)", "isotope": "14N", "quadrupole_coupling_size_MHz": 0.77, "highest_NQR_line_MHz": 0.606}, "N6": {"Vzz_1e21_V_per_m2": 1.25, "asymmetry": 0.58, "Vzz_axis": "at 69° to its shortest bond (to Hf)", "isotope": "14N", "quadrupole_coupling_size_MHz": 0.619, "highest_NQR_line_MHz": 0.554}, "N7": {"Vzz_1e21_V_per_m2": -1.47, "asymmetry": 0.51, "Vzz_axis": "at 28° to its shortest bond (to Hf)", "isotope": "14N", "quadrupole_coupling_size_MHz": 0.725, "highest_NQR_line_MHz": 0.636}, "N8": {"Vzz_1e21_V_per_m2": 1.22, "asymmetry": 0.8, "Vzz_axis": "at 38° to its shortest bond (to Hf)", "isotope": "14N", "quadrupole_coupling_size_MHz": 0.603, "highest_NQR_line_MHz": 0.573}, "N9": {"Vzz_1e21_V_per_m2": 1.17, "asymmetry": 0.96, "Vzz_axis": "at 85° to its shortest bond (to Hf)", "isotope": "14N", "quadrupole_coupling_size_MHz": 0.577, "highest_NQR_line_MHz": 0.572}, "N10": {"Vzz_1e21_V_per_m2": 1.68, "asymmetry": 0.41, "Vzz_axis": "at 79° to its shortest bond (to Hf)", "isotope": "14N", "quadrupole_coupling_size_MHz": 0.828, "highest_NQR_line_MHz": 0.706}, "N11": {"Vzz_1e21_V_per_m2": 1.3, "asymmetry": 0.46, "Vzz_axis": "at 75° to its shortest bond (to Hf)", "isotope": "14N", "quadrupole_coupling_size_MHz": 0.643, "highest_NQR_line_MHz": 0.556}, "N12": {"Vzz_1e21_V_per_m2": -1.49, "asymmetry": 0.67, "Vzz_axis": "at 26° to its shortest bond (to Hf)", "isotope": "14N", "quadrupole_coupling_size_MHz": 0.738, "highest_NQR_line_MHz": 0.677}, "N13": {"Vzz_1e21_V_per_m2": 1.36, "asymmetry": 0.21, "Vzz_axis": "at 70° to its shortest bond (to Hf)", "isotope": "14N", "quadrupole_coupling_size_MHz": 0.674, "highest_NQR_line_MHz": 0.542}, "N14": {"Vzz_1e21_V_per_m2": 1.55, "asymmetry": 0.71, "Vzz_axis": "at 74° to its shortest bond (to Hf)", "isotope": "14N", "quadrupole_coupling_size_MHz": 0.765, "highest_NQR_line_MHz": 0.71}, "N15": {"Vzz_1e21_V_per_m2": 0.89, "asymmetry": 0.94, "Vzz_axis": "at 29° to its shortest bond (to Hf)", "isotope": "14N", "quadrupole_coupling_size_MHz": 0.44, "highest_NQR_line_MHz": 0.433}, "N16": {"Vzz_1e21_V_per_m2": 1.63, "asymmetry": 0.46, "Vzz_axis": "at 82° to its shortest bond (to Hf)", "isotope": "14N", "quadrupole_coupling_size_MHz": 0.807, "highest_NQR_line_MHz": 0.698}}}, "structure": {"cell": {"a": 8.693, "b": 8.696, "c": 8.709, "alpha": 109.6, "beta": 109.27, "gamma": 109.42}, "sites": [["Hf", "1a", 0, 0, 0], ["Hf", "1a", 0.0063, 0.507, 0.5005], ["Hf", "1a", 0.0422, 0.7741, 0.3105], ["Hf", "1a", 0.2166, 0.7402, 0.0307], ["Hf", "1a", 0.2457, 0.5287, 0.2712], ["Hf", "1a", 0.2591, 0.0355, 0.7855], ["Hf", "1a", 0.2998, 0.3186, 0.5341], ["Hf", "1a", 0.4644, 0.2854, 0.2512], ["Hf", "1a", 0.4997, 0.5625, 0.058], ["Hf", "1a", 0.5095, 0.061, 0.5612], ["Hf", "1a", 0.5451, 0.7922, 0.8243], ["Hf", "1a", 0.7182, 0.2462, 0.0296], ["Hf", "1a", 0.7448, 0.0226, 0.2746], ["Hf", "1a", 0.7569, 0.5432, 0.782], ["Hf", "1a", 0.803, 0.8299, 0.5496], ["Hf", "1a", 0.9723, 0.2832, 0.746], ["O", "1a", 0.0313, 0.2581, 0.5185], ["O", "1a", 0.2389, 0.0724, 0.5471], ["O", "1a", 0.2709, 0.9996, 0.0224], ["O", "1a", 0.2834, 0.5749, 0.5563], ["O", "1a", 0.5324, 0.5703, 0.3312], ["O", "1a", 0.7261, 0.2728, 0.3005], ["O", "1a", 0.7728, 0.3066, 0.8329], ["O", "1a", 0.787, 0.7941, 0.2708], ["N", "1a", 0.0195, 0.7623, 0.554], ["N", "1a", 0.0344, 0.0818, 0.7986], ["N", "1a", 0.2169, 0.265, 0.2518], ["N", "1a", 0.2237, 0.4866, 0.0122], ["N", "1a", 0.2989, 0.8057, 0.3202], ["N", "1a", 0.4806, 0.9857, 0.7644], ["N", "1a", 0.4842, 0.813, 0.0503], ["N", "1a", 0.4979, 0.3056, 0.0179], ["N", "1a", 0.5123, 0.5193, 0.8142], ["N", "1a", 0.5303, 0.29, 0.5092], ["N", "1a", 0.7164, 0.0261, 0.5121], ["N", "1a", 0.7397, 0.758, 0.7324], ["N", "1a", 0.8013, 0.0466, 0.0601], ["N", "1a", 0.9804, 0.7739, 0.0561], ["N", "1a", 0.9816, 0.495, 0.2333], ["N", "1a", 0.9936, 0.5401, 0.7462]], "relaxed_in": "r²SCAN", "starting_structure": "a calculated one from the Materials Project"}, "ground_state": {"method": "r²SCAN", "program": "dft", "energy_above_hull_meV_per_atom": 6, "magnetic_order": "none"}, "notes_on_the_results": {"notes": ["By Löwdin's projections, N1's p orbital along the axis of Vzz holds 1.42 electrons, and the two across it 1.45 each on average; N10's p orbital along the axis of Vzz holds 1.42 electrons, and the two across it 1.45 each on average; N2's p orbital along the axis of Vzz holds 1.40 electrons, and the two across it 1.45 each on average. These counts move charge from anions to cations, so they compare only between sites with like neighbours, and to about 0.03 electron. In our tests an imbalance of under 0.2 electron followed the gradient poorly.", "Where the asymmetry is near 1, Vzz's sign and axis say little.", "The remaining notes are on the crystal's structure and ground state.", "The crystal lies 6 meV per atom above another structure of this formula, one from the Materials Project in space group P1 too but with its atoms arranged differently."]}, "run_times": {"this_property": ["r²SCAN single point with electric field gradients (40 atoms, 96 k-points): 65 s on 16 vCPUs (AMD EPYC).", "r²SCAN single point (40 atoms, 96 k-points): 84 s on 16 vCPUs (AMD EPYC).", "Together these used 40 vCPU-minutes."]}}